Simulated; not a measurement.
{"formula": "C16H16BClFeO3", "space_group": "P-1", "property": "effective masses", "method": {"name": "r²SCAN+rVV10 without spin–orbit coupling or phonons, as the bare bands' conductivity masses, averaged over each edge's carriers at 300 K", "program": "The DFT code and BoltzTraP2 26.3.1"}, "notes": ["A carrier's mass is the harmonic mean over directions.", "The distance to the next band is the least at one k-point, among the states within 0.1 eV of the edge.", "A density-of-states mass gives the effective density of states at 300 K, and can lie under the conductivity mass where a band isn't parabolic.", "Values are capped at 50 mₑ. A heavier mass is only rough, and the interpolation's noise can make it far too light.", "Coordinates of k are in the reciprocal axes of the conventional cell.", "The remaining notes are on the crystal's structure and ground state.", "In a crystal of molecules, the gap in r²SCAN+rVV10 was typically 35 to 45% narrower than by G₀W₀ in our tests."], "values": {"electron_mass_mₑ": 40, "electron_masses_by_direction_mₑ": {"at 9° from a": 18, "at 13° from the normal to the ac plane": "over 50", "at 4° from the normal to the ab plane": "over 50"}, "electron_density_of_states_mass_mₑ": 16, "effective_density_of_conduction_states_at_300_K_per_cm3": 1.6e+21, "conduction_bottom_at": "zone-boundary point k = (0.5, 0.5, 0)", "distance_to_the_next_conduction_band_eV": 0.0, "hole_mass_mₑ": 30, "hole_masses_by_direction_mₑ": {"at 12° from b": 16, "at 28° from the normal to the bc plane": 41, "at 11° from [10−1]": "over 50"}, "hole_density_of_states_mass_mₑ": 16, "effective_density_of_valence_states_at_300_K_per_cm3": 1.6e+21, "valence_top_at": "zone-boundary point k = (0.5, 0.5, 0.5)", "distance_to_the_next_valence_band_eV": 0.0}, "structure": {"cell": {"a": 7.696, "b": 7.986, "c": 13.234, "alpha": 81.19, "beta": 80.35, "gamma": 75.09}, "sites": [["Fe", "2i", 0.2314, 0.4749, 0.1764], ["H", "2i", 0.0054, 0.8873, 0.9221], ["H", "2i", 0.0053, 0.7743, 0.5499], ["H", "2i", 0.052, 0.7639, 0.2876], ["H", "2i", 0.1961, 0.9547, 0.9452], ["H", "2i", 0.1701, 0.844, 0.4554], ["H", "2i", 0.2158, 0.7375, 0.9226], ["H", "2i", 0.161, 0.4514, 0.397], ["H", "2i", 0.2304, 0.6474, 0.5376], ["H", "2i", 0.3135, 0.1331, 0.8056], ["H", "2i", 0.3066, 0.0553, 0.4933], ["H", "2i", 0.3145, 0.3845, 0.6396], ["H", "2i", 0.322, 0.8081, 0.1348], ["H", "2i", 0.4177, 0.2922, 0.5239], ["H", "2i", 0.4055, 0.4781, 0.8519], ["H", "2i", 0.4678, 0.754, 0.3664], ["H", "2i", 0.5057, 0.7022, 0.6923], ["B", "2i", 0.1096, 0.288, 0.2365], ["C", "2i", 0.0435, 0.5701, 0.1145], ["C", "2i", 0.1514, 0.8741, 0.9003], ["C", "2i", 0.1527, 0.8387, 0.7149], ["C", "2i", 0.1473, 0.7813, 0.5339], ["C", "2i", 0.1963, 0.926, 0.7872], ["C", "2i", 0.1924, 0.8809, 0.6091], ["C", "2i", 0.1811, 0.6719, 0.2728], ["C", "2i", 0.2379, 0.5058, 0.3297], ["C", "2i", 0.2792, 0.0633, 0.7504], ["C", "2i", 0.2753, 0.0198, 0.5757], ["C", "2i", 0.3174, 0.1137, 0.6449], ["C", "2i", 0.3239, 0.6959, 0.1918], ["C", "2i", 0.3433, 0.3354, 0.0853], ["C", "2i", 0.3998, 0.267, 0.608], ["C", "2i", 0.4151, 0.4261, 0.2839], ["C", "2i", 0.4674, 0.5446, 0.1989], ["O", "2i", 0.0723, 0.6999, 0.7518], ["O", "2i", 0.0858, 0.3658, 0.9234], ["O", "2i", 0.4212, 0.238, 0.0279], ["Cl", "2i", 0.2467, 0.0773, 0.2825]], "relaxed_in": "r²SCAN+rVV10", "starting_structure": "a measured one from the Crystallography Open Database"}, "ground_state": {"method": "r²SCAN+rVV10", "program": "dft", "energy_above_hull_meV_per_atom": 223, "magnetic_order": "none"}, "notes_on_the_results": {"notes": ["Electrons, whose edge lies at the zone-boundary point k = (0.5, 0.5, 0): 18.0 mₑ at 9° from a, 65 at 13° from the normal to the ac plane and 310 at 4° from the normal to the ab plane, with a harmonic mean of 40.4. Their density-of-states mass, with all bands and valleys, is 16.1 mₑ. At the edge's own wavevector, the next band lies 0.01 eV higher. Among the states within 0.1 eV of the edge, that vertical distance falls to zero.", "The valence band comes within 0.02 eV of its top at the zone-boundary point k = (0.5, 0.5, 0) too.", "Holes, whose edge lies at the zone-boundary point k = (0.5, 0.5, 0.5): 16.2 mₑ at 12° from b, 41.4 at 28° from the normal to the bc plane and 71 at 11° from [10−1], with a harmonic mean of 30.0. Their band comes within 0.02 eV of that edge at the zone-boundary point k = (0.5, 0.5, 0), where the gap counts as direct. Their density-of-states mass, with all bands and valleys, is 16.1 mₑ. At the edge's own wavevector, the next band lies 0.03 eV lower. Among the states within 0.1 eV of the edge, that vertical distance falls to zero.", "The remaining notes are on the crystal's structure and ground state.", "Its volume ends 7% smaller than in the measured structure from which it began. The calculation leaves out thermal and zero-point expansion."], "on_the_method": {"known_error": "We have no test on crystals of molecules or on bands as narrow as its electrons' and holes', whose masses depend strongly on the functional, and whose real carriers often hop as small polarons."}}, "run_times": {"this_property": ["r²SCAN+rVV10 single point with band energies, 5 runs (76 atoms, 18 k-points): from 9 s (bands at 1 k-point) to 76 s (bands at 320 k-points) on 16 vCPUs, summing to 3.8 min.", "BoltzTraP2, band interpolation and Boltzmann transport (76 atoms, 11 bands, 127 irreducible k-points): 4 s on 4 vCPUs (AMD EPYC).", "Together these used 61 vCPU-minutes."]}}